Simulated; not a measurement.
{"formula": "LaSc2Se4", "space_group": "Cmcm", "property": "Bader charges", "method": {"name": "r²SCAN, with Bader's analysis of the density", "program": "our DFT code", "known_error": "In our tests on over 100 crystals, our DFT code's and VASP's mean charges of an element differed by 0.01 e in the median, and by about 0.3 e at most, in perchlorates, where our DFT code's match a calculation with all the electrons."}, "notes": ["Sites are numbered by element in the order of the structure's list, and are given only where an element's atoms differ by 0.05 e or more.", "A Bader charge is not an oxidation state: in a salt it's usually smaller, and in an alloy it also counts how the atoms share the space.", "Our own script averages the atoms' charges, and gives any maximum of the density on a bond between two like atoms of a non-metal or metalloid to those atoms.", "Electrons between the atoms, as in an electride, count as an atom's unless the density has a maximum there."], "structure": {"cell": {"a": 3.981, "b": 12.804, "c": 13.352}, "sites": [["La", "4c", 0, 0.1192, 0.25], ["Sc", "8f", 0, 0.3713, 0.0624], ["Se", "4a", 0, 0, 0], ["Se", "4c", 0, 0.4449, 0.25], ["Se", "8f", 0, 0.2688, 0.6146]], "relaxed_in": "r²SCAN", "starting_structure": "a calculated one from the Alexandria database"}, "values": {"mean_charges_e": {"La": 1.8, "Sc": 1.72, "Se": -1.31}, "charges_of_unlike_sites_e": {"Se1": -1.39, "Se2": -1.25, "Se3": -1.3}, "mean_basin_volumes_Å3": {"La": 21.8, "Sc": 11.2, "Se": 31.5}}, "ground_state": {"method": "r²SCAN", "program": "our DFT code", "energy_above_hull_meV_per_atom": 8, "magnetic_order": "none"}, "run_times": {"this_property": ["Our DFT code, r²SCAN single point with Bader charges (14 atoms, 324 k-points): 21 s on 16 vCPUs (AMD EPYC)."]}}